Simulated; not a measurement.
{"material": "amorphous SiO₂/largely crystalline HfO₂ with an oxide layer of 75% Mo and 25% Gd", "family": "dipole layers between amorphous silica and largely crystalline hafnia", "design": {"dopant": "Mo", "codopant": "Gd", "share": 25}, "added_cations_1e14_per_cm2": {"Gd": 1.81, "Mo": 5.44}, "method": "Learned potentials made this structure. NEP89 quenched the two films, and PET-MAD relaxed them, and then, with every mass set to 25 u, melted the middle of the stack at 5000 K, held it at 3200 K for 4.5 ps, cooled it to 1400 K in 9 ps and then to 100 K, and relaxed it. r²SCAN in VASP at 420 eV (PAW, Γ point, dipole correction) then relaxed it for up to 12 steps, towards 0.12 eV/Å. Atoms tagged 0 stayed where the potentials put them, and those tagged 2 moved as one body. A threshold shift is the vacuum step of a blank, which is the same stack with a layer of HfO₂, less this stack's. The learned potential is poor for open 4f shells, so it melted Y in place of Gd, and only the DFT relaxation tells the two apart. There Gd is trivalent, with its 4f electrons held in the core, so their levels are left out of the gap. Our DFT code has no PAW file of Eu, Gd or Yb with 4f in the core, so VASP calculated these cells. The undoped ones are our DFT code's.", "check_against_measurements": "This method missed its check: for six elements, differences between mean shifts were 0.32 V off, where 0.25 was allowed and predicting no change gives 0.44. That supports a large change's direction, and not its size. The other quantities are unchecked. Measured with Gd alone, in other stacks: about −0.35 V from a cap of unknown dose, though +0.11 V without the gate's silicon overlayer (Caraveo-Frescas et al., Applied Physics Letters, 2012). No measured shift was compared for Mo.", "limits": "There is no silicon channel, gate metal or fixed charge, and the layer was put at the interface by hand. The potentials have no explicit long-range electrostatics. PET-MAD's energies favour large dipoles more than r²SCAN's do, so it probably exaggerates differences between layers. The slab's free faces can set its gap. The melt's height is fixed by an assumed volume for each oxide, which the added thickness mostly repeats.", "note": "This is one small glass. Its step scatters from glass to glass by 0.6 to 1.2 V, depending on the layer, so only the mean of many is a prediction. A state's shares are of its weight inside VASP's PAW spheres, and another division would give other shares.", "zero_of_the_shifts": "The blank only adds HfO₂ to HfO₂, which should shift nothing, yet its vacuum step lies 0.26 ± 0.05 V from that of the stack with no layer, for an unknown cause. So the zero of these shifts is unsure by about that much, and those from the blank were mostly more negative than the measured ones.", "threshold_shift_of_all_cells_V": {"mean": -0.372, "standard_error": 0.076, "cells": 127, "mean_from_the_stack_with_no_layer": -0.111}, "r2SCAN": {"vacuum_step_hafnia_less_silica_eV": -1.022, "slab_gap_eV": 2.46, "highest_filled_state_shares": {"O": 0.95, "Si": 0.0, "Hf": 0.05, "Mo": 0.0, "Gd": 0.0}, "lowest_empty_state_shares": {"O": 0.25, "Si": 0.0, "Hf": 0.02, "Mo": 0.72, "Gd": 0.02}, "threshold_shift_V": 0.288, "largest_force_left_eV_per_angstrom": 0.759, "dopants": {"Gd": {"effective_coordination_number": 6.4, "oxygen_bond_angstrom": 2.311, "share_of_its_oxygens_on_Si": 0.0, "share_of_its_oxygens_on_Hf": 0.67}, "Mo": {"effective_coordination_number": 4.0, "oxygen_bond_angstrom": 1.796, "share_of_its_oxygens_on_Si": 0.08, "share_of_its_oxygens_on_Hf": 0.38}}, "Si_O_Si_bridges": 47, "oxygens_on_one_Si": 2, "O_O_bonds": 0}, "structure_from_the_learned_potentials": {"cell_angstrom": [10.5, 10.5, 31.0], "elements": "O O Si O O O O O O O Si O O O Si Si O O Si Si O O Si Si O O Si O Si Si O Si Si Si Si Si O Si Si O Si O Si O O O O O Si O O O O O O Si O O O O O O O Si O O Si O O O O O O Hf Hf Hf O O O Hf O O O O O Hf O O O Hf Hf Hf O O O Hf O O O O O Hf O O O O O O O Hf O O O O Hf O Hf O O Hf Hf O O O Hf O O O O O Hf O Hf Hf Hf Hf O Hf O O O Hf O Hf Mo O O O O O O O Mo Gd Gd O Mo Mo O O O O Mo O O Mo O O O O O O O", "tags": "10100010110100101111011010000011100011111111101011110000100000100001011122112221211122111112122221211212212122121111121221112222222111121112222111111111111111111111111111111", "positions_angstrom": [[8.444, 8.831, 10.295], [10.096, 2.97, 6.377], [1.029, 9.861, 11.526], [10.276, 7.886, 8.5], [8.275, 9.634, 7.857], [0.673, 5.413, 7.619], [8.293, 4.757, 10.738], [6.567, 9.819, 5.712], [1.152, 6.207, 10.069], [0.884, 0.854, 12.118], [7.968, 6.648, 6.726], [7.488, 2.257, 15.398], [10.433, 0.871, 7.922], [6.603, 4.826, 8.718], [6.291, 7.416, 12.224], [10.237, 1.318, 6.367], [1.442, 2.876, 13.528], [9.257, 2.163, 13.113], [7.967, 1.671, 12.209], [2.308, 5.525, 11.013], [8.426, 7.992, 5.87], [3.994, 2.026, 11.36], [5.122, 2.944, 12.127], [3.906, 7.888, 8.276], [3.444, 6.667, 11.171], [9.047, 0.356, 5.743], [1.273, 0.52, 8.753], [5.052, 3.951, 6.897], [8.095, 9.594, 6.244], [8.754, 8.41, 8.809], [5.705, 4.073, 11.116], [3.699, 8.262, 11.221], [3.213, 2.616, 10.053], [2.573, 0.771, 6.213], [4.541, 2.48, 7.348], [5.128, 10.182, 6.377], [2.446, 9.113, 11.836], [0.29, 2.311, 12.541], [8.658, 9.143, 11.857], [7.726, 8.068, 12.632], [6.741, 5.044, 10.335], [5.077, 8.485, 12.063], [2.613, 4.017, 13.614], [2.826, 4.176, 10.267], [6.502, 8.272, 16.092], [2.347, 10.496, 7.648], [6.457, 2.145, 12.636], [4.578, 6.407, 8.127], [9.232, 3.488, 10.339], [0.079, 3.324, 11.253], [6.413, 6.541, 10.875], [8.302, 2.182, 10.681], [7.896, 7.128, 8.295], [5.435, 1.147, 7.059], [3.135, 2.264, 6.551], [9.962, 4.317, 7.34], [8.02, 0.066, 12.227], [4.354, 2.448, 8.954], [2.32, 7.533, 8.038], [6.473, 6.124, 6.369], [8.878, 5.3, 6.616], [1.109, 0.936, 5.532], [4.013, 8.671, 9.688], [0.96, 6.769, 8.513], [9.624, 3.639, 8.786], [4.681, 8.892, 7.263], [5.628, 5.337, 7.52], [1.911, 1.793, 9.554], [3.78, 10.468, 5.453], [10.257, 9.027, 12.131], [2.036, 5.142, 12.575], [0.908, 9.948, 9.904], [5.685, 5.67, 23.536], [6.939, 2.168, 25.117], [8.495, 3.987, 20.184], [5.922, 2.203, 21.418], [8.408, 5.673, 23.723], [5.685, 2.169, 23.535], [5.647, 0.42, 25.492], [3.276, 7.479, 20.172], [5.646, 7.425, 25.492], [1.783, 3.83, 21.495], [7.665, 3.971, 17.883], [9.227, 9.638, 16.449], [0.393, 3.921, 25.484], [9.524, 7.421, 24.01], [3.905, 9.867, 17.04], [9.795, 7.442, 21.872], [9.869, 2.404, 19.827], [3.293, 0.431, 20.303], [5.536, 4.476, 17.978], [6.942, 9.167, 25.117], [7.102, 3.977, 21.718], [3.16, 2.172, 23.732], [5.688, 9.166, 23.534], [9.522, 3.921, 24.009], [0.393, 0.42, 25.485], [7.289, 8.949, 19.646], [8.409, 9.17, 23.724], [4.506, 3.93, 21.853], [9.304, 7.52, 18.018], [4.272, 7.424, 24.022], [2.189, 9.175, 19.821], [8.089, 7.419, 25.54], [2.834, 3.921, 25.544], [4.514, 0.418, 21.924], [5.646, 3.923, 25.492], [1.84, 0.427, 21.694], [8.087, 3.921, 25.536], [1.684, 9.17, 25.117], [9.773, 3.889, 21.892], [0.392, 7.421, 25.485], [2.019, 6.464, 17.146], [4.554, 7.388, 21.727], [5.975, 5.633, 21.428], [1.961, 1.948, 19.637], [0.619, 2.15, 21.42], [0.436, 5.665, 23.528], [4.138, 7.516, 18.153], [1.686, 5.669, 25.116], [6.941, 5.671, 25.117], [9.861, 5.642, 19.993], [9.9, 8.983, 19.837], [7.014, 0.396, 21.559], [9.523, 0.422, 24.011], [3.157, 9.173, 23.732], [2.833, 0.422, 25.547], [3.158, 5.672, 23.73], [0.432, 2.169, 23.53], [8.089, 0.42, 25.539], [4.274, 0.422, 24.023], [9.828, 0.42, 21.82], [8.601, 7.319, 20.172], [0.696, 9.183, 21.417], [6.037, 9.168, 21.426], [4.274, 3.923, 24.02], [2.292, 5.754, 19.971], [3.2, 3.852, 19.998], [7.317, 5.698, 19.782], [0.434, 9.166, 23.53], [8.406, 2.17, 23.723], [1.686, 2.17, 25.116], [2.832, 7.421, 25.545], [0.752, 5.66, 21.42], [0.578, 2.059, 17.95], [1.688, 1.78, 16.701], [1.812, 7.476, 21.664], [0.291, 4.772, 15.936], [1.298, 8.825, 16.832], [4.736, 9.431, 19.851], [8.183, 6.205, 15.317], [4.171, 3.608, 13.274], [10.178, 9.028, 17.685], [5.97, 9.406, 17.939], [8.536, 0.492, 19.961], [5.636, 5.591, 16.35], [1.775, 4.791, 16.733], [3.12, 8.289, 16.824], [4.485, 2.135, 19.958], [2.784, 4.475, 15.168], [0.065, 0.285, 18.48], [4.846, 5.245, 19.754], [6.588, 6.695, 15.299], [1.04, 3.896, 18.27], [5.954, 6.525, 13.561], [7.43, 2.275, 17.073], [3.653, 7.758, 15.314], [7.265, 2.343, 19.882], [5.643, 2.581, 17.304], [9.523, 2.283, 17.134], [7.106, 7.405, 21.66], [3.54, 4.12, 17.914], [7.427, 0.558, 17.811]]}, "structure_after_r2SCAN": {"cell_angstrom": [10.5, 10.5, 31.0], "elements": "O O Si O O O O O O O Si O O O Si Si O O Si Si O O Si Si O O Si O Si Si O Si Si Si Si Si O Si Si O Si O Si O O O O O Si O O O O O O Si O O O O O O O Si O O Si O O O O O O Hf Hf Hf O O O Hf O O O O O Hf O O O Hf Hf Hf O O O Hf O O O O O Hf O O O O O O O Hf O O O O Hf O Hf O O Hf Hf O O O Hf O O O O O Hf O Hf Hf Hf Hf O Hf O O O Hf O Hf Mo O O O O O O O Mo Gd Gd O Mo Mo O O O O Mo O O Mo O O O O O O O", "tags": "10100010110100101111011010000011100011111111101011110000100000100001011122112221211122111112122221211212212122121111121221112222222111121112222111111111111111111111111111111", "positions_angstrom": [[8.422, 8.805, 10.296], [10.096, 2.97, 6.377], [0.998, 9.838, 11.527], [10.276, 7.886, 8.5], [8.275, 9.634, 7.857], [0.673, 5.413, 7.619], [8.272, 4.726, 10.747], [6.567, 9.819, 5.712], [1.135, 6.206, 10.066], [0.854, 0.823, 12.138], [7.968, 6.648, 6.726], [7.048, 2.316, 15.333], [10.433, 0.871, 7.922], [6.603, 4.826, 8.718], [6.247, 7.385, 12.235], [10.237, 1.318, 6.367], [1.42, 2.862, 13.508], [9.218, 2.128, 13.11], [7.933, 1.642, 12.194], [2.29, 5.52, 11.0], [8.426, 7.992, 5.87], [3.958, 2.022, 11.359], [5.089, 2.932, 12.131], [3.906, 7.888, 8.276], [3.429, 6.66, 11.157], [9.047, 0.356, 5.743], [1.273, 0.52, 8.753], [5.052, 3.951, 6.897], [8.095, 9.594, 6.244], [8.754, 8.41, 8.809], [5.681, 4.054, 11.115], [3.678, 8.256, 11.218], [3.202, 2.617, 10.043], [2.573, 0.771, 6.213], [4.541, 2.48, 7.348], [5.128, 10.182, 6.377], [2.418, 9.093, 11.83], [0.258, 2.282, 12.545], [8.622, 9.108, 11.861], [7.683, 8.035, 12.636], [6.723, 5.023, 10.34], [5.052, 8.475, 12.068], [2.574, 4.016, 13.599], [2.815, 4.177, 10.254], [6.103, 8.363, 15.978], [2.347, 10.496, 7.648], [6.423, 2.116, 12.612], [4.578, 6.407, 8.127], [9.212, 3.462, 10.331], [0.051, 3.284, 11.251], [6.384, 6.515, 10.886], [8.281, 2.154, 10.668], [7.896, 7.128, 8.295], [5.435, 1.147, 7.059], [3.135, 2.264, 6.551], [9.962, 4.317, 7.34], [7.984, 0.036, 12.208], [4.354, 2.448, 8.954], [2.32, 7.533, 8.038], [6.473, 6.124, 6.369], [8.878, 5.3, 6.616], [1.109, 0.936, 5.532], [4.008, 8.672, 9.689], [0.96, 6.769, 8.513], [9.624, 3.639, 8.786], [4.681, 8.892, 7.263], [5.628, 5.337, 7.52], [1.9, 1.798, 9.544], [3.78, 10.468, 5.453], [10.224, 9.004, 12.127], [2.003, 5.135, 12.552], [0.9, 9.951, 9.904], [5.121, 5.667, 23.468], [6.376, 2.165, 25.049], [7.955, 3.97, 20.14], [5.335, 2.219, 21.362], [7.844, 5.669, 23.654], [5.121, 2.166, 23.467], [5.084, 0.416, 25.424], [2.707, 7.452, 20.135], [5.082, 7.422, 25.423], [1.214, 3.824, 21.39], [7.292, 4.004, 17.877], [8.671, 9.647, 16.504], [-0.171, 3.918, 25.416], [8.96, 7.417, 23.942], [3.338, 9.839, 16.951], [9.226, 7.443, 21.804], [9.314, 2.411, 19.784], [2.728, 0.404, 20.28], [5.241, 4.597, 18.106], [6.378, 9.164, 25.049], [6.548, 3.993, 21.654], [2.596, 2.168, 23.663], [5.124, 9.162, 23.466], [8.958, 3.917, 23.941], [-0.17, 0.417, 25.416], [6.72, 8.94, 19.584], [7.846, 9.166, 23.655], [3.958, 3.924, 21.808], [8.775, 7.494, 18.017], [3.708, 7.42, 23.954], [1.62, 9.152, 19.803], [7.525, 7.415, 25.472], [2.27, 3.917, 25.476], [3.957, 0.41, 21.87], [5.082, 3.92, 25.424], [1.283, 0.408, 21.668], [7.523, 3.917, 25.468], [1.12, 9.166, 25.049], [9.222, 3.873, 21.84], [-0.172, 7.417, 25.416], [1.488, 6.388, 16.952], [3.988, 7.399, 21.686], [5.388, 5.624, 21.396], [1.39, 1.877, 19.618], [0.066, 2.136, 21.378], [-0.128, 5.661, 23.46], [3.554, 7.503, 18.103], [1.122, 5.665, 25.048], [6.377, 5.667, 25.049], [9.246, 5.63, 19.97], [9.323, 8.977, 19.803], [6.427, 0.4, 21.468], [8.959, 0.418, 23.943], [2.593, 9.17, 23.663], [2.269, 0.418, 25.478], [2.594, 5.669, 23.662], [-0.132, 2.165, 23.461], [7.525, 0.416, 25.471], [3.71, 0.418, 23.954], [9.273, 0.421, 21.761], [8.031, 7.315, 20.107], [0.14, 9.173, 21.378], [5.468, 9.16, 21.364], [3.71, 3.92, 23.952], [1.683, 5.767, 19.901], [2.597, 3.859, 19.861], [6.666, 5.66, 19.645], [-0.13, 9.162, 23.461], [7.842, 2.166, 23.655], [1.122, 2.167, 25.048], [2.268, 7.417, 25.476], [0.183, 5.65, 21.365], [0.114, 2.042, 17.924], [1.215, 1.73, 16.678], [1.245, 7.457, 21.619], [0.108, 4.356, 15.855], [0.747, 8.776, 16.755], [4.166, 9.422, 19.804], [7.924, 6.336, 15.491], [4.136, 3.606, 13.277], [9.67, 9.008, 17.693], [5.408, 9.419, 17.848], [7.968, 0.497, 19.887], [5.35, 5.677, 16.462], [1.546, 4.678, 16.66], [2.57, 8.241, 16.728], [3.888, 2.136, 19.923], [2.657, 4.522, 15.138], [-0.384, 0.26, 18.466], [4.214, 5.31, 19.757], [6.304, 6.727, 15.352], [0.743, 3.828, 18.3], [5.854, 6.49, 13.558], [6.964, 2.33, 17.012], [3.175, 7.718, 15.236], [6.655, 2.386, 19.806], [5.215, 2.766, 17.249], [9.039, 2.253, 17.134], [6.537, 7.378, 21.566], [3.162, 4.188, 17.854], [6.835, 0.617, 17.73]]}, "run_times": ["melt and quench of 2 cells with the learned potential PET-MAD, 64 runs (173 atoms): 2,677 to 6,083 s each on 4 vCPUs (AMD EPYC, Intel Xeon).", "r²SCAN relaxation in VASP, 128 runs (173 atoms): 1,698 to 10,120 s each on 16 vCPUs (AMD EPYC, Intel Xeon).", "HSE06 single point in VASP, 4 runs (173 atoms): 1,449 to 2,208 s each on 16 vCPUs (AMD EPYC, Intel Xeon)."]}